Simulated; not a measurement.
{"series": "Binding of L, with a charge of 0, to give Cu(I) with 3 × L, at a net charge of +1", "what_changes": "the ligand L", "about": "These values are gathered from the members' own records, and the series may have further members that aren't given here. A pair of members is compared in the methods that have both. The methods disagree on it if two put it in opposite orders, each by more than any stated margin, and it's otherwise too close to tell if one is within that margin. Signs are counted likewise. A percentage is null where the mean size is within the margin. Agreement between methods doesn't show that they're right.", "quantities": [{"quantity": "log₁₀ K of binding, with 12 outer waters", "methods_and_checks": ["Single points in def2-TZVPD and SMD water, with any CCSD(T) in a local approximation (DLPNO) and near its basis limit, on B3LYP-D4's structures and vibrations of the lowest forms that a learned potential proposed, at 25 °C. Any CCSD(T) has ωB97M-V's outer waters. All methods share their arrangements, which scatter by about 6 kJ/mol a solute, so small differences between members may be chance. Against 553 binding constants that were measured, or follow from measured constants, ωB97M-V's values with 12 outer waters were 2.5 powers of ten off on average (50% of their mean size), with a mean error of +1.8. The other methods' average misses were: PBE0-D3(BJ) 3.3, r²SCAN-D4 2.9, CCSD(T) 2.5 (on 131). Between like-charged cases that differ only in the ion or the ligand, the 2741 changes were off by 67% of their measured mean size, and 92% of the 1754 of a power of ten or more had the right sign. Within one oxidation state, the 2708 changes were off by 67% of their measured mean size, and 92% of the 1736 of a power of ten or more had the right sign. The check of ωB97M-V, whose marks were 2 powers of ten, 50% and 85%, was missed."], "members": [{"member": "ammonia, as NH₃", "note": "[Cu(NH₃)₂]⁺ + NH₃ + H₂O ⇌ [Cu(NH₃)₃(H₂O)]⁺.", "ωB97M-V": 2.1, "PBE0-D3(BJ)": 0.0, "r²SCAN-D4": 0.1}, {"member": "hydroxylamine, as NH₂OH", "note": "[Cu(NH₂OH)₂]⁺ + NH₂OH ⇌ [Cu(NH₂OH)₃]⁺. Its record lists a doubt.", "ωB97M-V": 0.6, "PBE0-D3(BJ)": 0.0, "r²SCAN-D4": 0.3}, {"member": "imidazole, as C₃H₄N₂", "note": "[Cu(C₃H₄N₂)₂]⁺ + C₃H₄N₂ ⇌ [Cu(C₃H₄N₂)₃]⁺.", "ωB97M-V": 2.3, "PBE0-D3(BJ)": 0.9, "r²SCAN-D4": 1.8}], "agreement": {"margin": 0.5, "all methods": {"on_each_member's_sign": {"agree": 1, "disagree": 0, "too_close_to_tell": 2}, "on_each_pair's_order": {"agree": 1, "disagree": 0, "too_close_to_tell": 2}}, "PBE0-D3(BJ) against ωB97M-V": {"on_each_member's_sign": {"agree": 1, "disagree": 0, "too_close_to_tell": 2}, "on_each_pair's_order": {"agree": 1, "disagree": 0, "too_close_to_tell": 2}, "mean_difference": -1.37, "mean_absolute_difference_as_percent_of_the_mean_size": 82.0, "mean_absolute_difference_in_changes_between_members_as_percent_of_their_mean_size": 88.2}, "r²SCAN-D4 against ωB97M-V": {"on_each_member's_sign": {"agree": 1, "disagree": 0, "too_close_to_tell": 2}, "on_each_pair's_order": {"agree": 1, "disagree": 0, "too_close_to_tell": 2}, "mean_difference": -0.933, "mean_absolute_difference_as_percent_of_the_mean_size": 56.0, "mean_absolute_difference_in_changes_between_members_as_percent_of_their_mean_size": 100.0}}}, {"quantity": "log₁₀ K of binding, with no outer waters", "methods_and_checks": ["Single points in def2-TZVPD and SMD water, with any CCSD(T) in a local approximation (DLPNO) and near its basis limit, on B3LYP-D4's structures and vibrations of the lowest forms that a learned potential proposed, at 25 °C. Each species' form was chosen by ωB97M-V, allowing for outer waters, and so needn't be its lowest without them, or in another method. Against 553 binding constants that were measured, or follow from measured constants, ωB97M-V's values with no outer waters were 9.3 powers of ten off on average (185% of their mean size), with a mean error of +9.3. The other methods' average misses were: PBE0-D3(BJ) 10.0, r²SCAN-D4 10.1, LC-ωPBE-D3(BJ) 10.4, CCSD(T) 9.1 (on 188). Between like-charged cases that differ only in the ion or the ligand, the 2741 changes were off by 121% of their measured mean size, and 93% of the 1754 of a power of ten or more had the right sign. Within one oxidation state, the 2708 changes were off by 120% of their measured mean size, and 93% of the 1736 of a power of ten or more had the right sign. The check of ωB97M-V, whose marks were 2 powers of ten, 50% and 85%, was missed."], "members": [{"member": "ammonia, as NH₃", "note": "[Cu(NH₃)₂]⁺ + NH₃ ⇌ [Cu(NH₃)₃]⁺.", "ωB97M-V": 0.0, "PBE0-D3(BJ)": 0.1, "r²SCAN-D4": 0.0, "LC-ωPBE-D3(BJ)": 0.6, "CCSD(T)": -2.3}, {"member": "hydroxylamine, as NH₂OH", "note": "[Cu(NH₂OH)₂(H₂O)]⁺ + NH₂OH ⇌ [Cu(NH₂OH)₃]⁺ + H₂O. Its record lists a doubt.", "ωB97M-V": 0.7, "PBE0-D3(BJ)": 0.8, "r²SCAN-D4": 1.1, "LC-ωPBE-D3(BJ)": 1.5, "CCSD(T)": -0.1}, {"member": "imidazole, as C₃H₄N₂", "note": "[Cu(C₃H₄N₂)₂]⁺ + C₃H₄N₂ ⇌ [Cu(C₃H₄N₂)₃]⁺.", "ωB97M-V": -1.6, "PBE0-D3(BJ)": -1.6, "r²SCAN-D4": -1.2, "LC-ωPBE-D3(BJ)": -0.8}], "agreement": {"margin": 0.5, "all methods": {"on_each_member's_sign": {"agree": 1, "disagree": 1, "too_close_to_tell": 1}, "on_each_pair's_order": {"agree": 3, "disagree": 0}}, "PBE0-D3(BJ) against ωB97M-V": {"on_each_member's_sign": {"agree": 2, "disagree": 0, "too_close_to_tell": 1}, "on_each_pair's_order": {"agree": 3, "disagree": 0}, "mean_difference": 0.0667, "mean_absolute_difference_as_percent_of_the_mean_size": 8.7, "mean_absolute_difference_in_changes_between_members_as_percent_of_their_mean_size": 4.3}, "r²SCAN-D4 against ωB97M-V": {"on_each_member's_sign": {"agree": 2, "disagree": 0, "too_close_to_tell": 1}, "on_each_pair's_order": {"agree": 3, "disagree": 0}, "mean_difference": 0.267, "mean_absolute_difference_as_percent_of_the_mean_size": 34.8, "mean_absolute_difference_in_changes_between_members_as_percent_of_their_mean_size": 17.4}, "LC-ωPBE-D3(BJ) against ωB97M-V": {"on_each_member's_sign": {"agree": 2, "disagree": 0, "too_close_to_tell": 1}, "on_each_pair's_order": {"agree": 3, "disagree": 0}, "mean_difference": 0.733, "mean_absolute_difference_as_percent_of_the_mean_size": 95.7, "mean_absolute_difference_in_changes_between_members_as_percent_of_their_mean_size": 8.7}, "CCSD(T) against ωB97M-V": {"on_each_member's_sign": {"agree": 0, "disagree": 0, "too_close_to_tell": 2}, "on_each_pair's_order": {"agree": 1, "disagree": 0}, "mean_difference": -1.55, "mean_absolute_difference_as_percent_of_the_mean_size": null, "mean_absolute_difference_in_changes_between_members_as_percent_of_their_mean_size": 214.3}}}, {"quantity": "the product's shortest bond from the centre to that ligand, in Å", "methods_and_checks": ["B3LYP-D4 in C-PCM water, with no outer waters. Each species' form was chosen by ωB97M-V, allowing for outer waters, and so needn't be its lowest without them, or in another method."], "members": [{"member": "ammonia, as NH₃", "note": "In [Cu(NH₃)₃]⁺.", "B3LYP-D4": 2.04}, {"member": "hydroxylamine, as NH₂OH", "note": "In [Cu(NH₂OH)₃]⁺.", "B3LYP-D4": 2.0}, {"member": "imidazole, as C₃H₄N₂", "note": "In [Cu(C₃H₄N₂)₃]⁺.", "B3LYP-D4": 2.001}]}]}